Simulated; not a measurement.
{"formula": "GdPt", "space_group": "Pnma", "property": "relaxed structure and ground state", "method": {"name": "LAK", "program": "VASP 6.6.1", "in_general": "The crystal is relaxed with density functional theory in VASP, a plane-wave PAW code, using LAK, a meta-GGA functional, with spin. DFT starts from a learned potential's guess (PET-MAD or PET-OMat) where that lies near the starting structure, and from the starting structure too where the guess goes far. A few collinear magnetic orders are tried wherever a moment survives, and the relaxation keeps the starting symmetry unless such an order lowers it. All this is at 0 K, for perfectly ordered crystals, without zero-point energy, spin–orbit coupling, a Hubbard U or long-range dispersion forces. VASP gives the energies, forces and stresses, and our own optimiser moves the atoms and the cell, with the stress corrected for the finite cutoff."}, "structure": {"cell": {"a": 7.302, "b": 4.569, "c": 5.711}, "sites": [["Gd", "4c", 0.1829, 0.25, 0.1433], ["Pt", "4c", 0.046, 0.25, 0.6584]], "relaxed_in": "LAK", "starting_structure": "a measured one from the Crystallography Open Database", "before_relaxation": {"space_group": "Pnma", "cell": {"a": 7.164, "b": 4.458, "c": 5.574}, "sites": [["Gd", "4c", 0.185, 0.25, 0.144], ["Pt", "4c", 0.04, 0.25, 0.653]]}}, "values": {"volume_Å3_per_atom": 23.82, "density_g_per_cm3": 12.28, "formation_energy_eV_per_atom": -1.273, "band_gap_eV": 0.0, "magnetic_order": "ferromagnetic", "net_spin_moment_μB_per_formula_unit": 7.42, "largest_atomic_spin_moment_μB": 7.14}, "measured": ["Measured at an unlisted temperature: a = 7.164 Å, b = 4.458 Å and c = 5.574 Å (Acta Crystallographica 14, 946, 1961; COD 2310168). The relaxed volume is 7.0% larger. In the measured cell, the relaxed fractional coordinates put every atom within 0.06 Å of its measured place."], "notes_on_the_results": {"notes": ["Relaxed GdPt: space group Pnma, 8 atoms in the primitive cell, 23.82 Å³ per atom, 12.28 g/cm³", "Neighbours: Gd has 7 Pt at 2.94 to 3.16 Å and 8 Gd (4 at 3.79, 2 at 3.85 and 2 at 3.88 Å). Pt has 7 Gd at 2.94 to 3.16 Å and 2 Pt at 2.99 Å.", "Formation energy: −1.273 eV per atom, from ferromagnetic hcp Gd (space group P6_3/mmc) and fcc Pt (space group Fm-3m, ferromagnetic in LAK, unlike the real metal).", "Magnetism: ferromagnetic, with a net moment of 7.42 μB per formula unit (μ₀M = 1.814 T). The moments within atomic spheres, whose radii are about 0.4 of each atom's shortest bond and so grow with it, are Gd 7.14, Pt −0.10 μB.", "This is the lowest state found from 13 collinear starts. On the structure relaxed from parallel spins, rougher runs with fewer k-points give the states these energies in meV per Gd, by the share of Gd–Gd pairs that are opposed: parallel, 0; half at 3.79 Å, half at 3.84 Å and all at 3.87 Å, +14.2; half at 3.79 Å, half at 3.84 Å and half at 3.87 Å, +17.4; half at 3.79 Å, all at 3.84 Å and half at 3.87 Å, +19.0; all at 3.79 Å, all at 3.84 Å and none at 3.87 Å, +21. With each relaxed and with the full k-points, the best other state lies 9.3 meV per Gd higher. The list leaves out further states, from +24 up.", "Band gap (LAK): none, so it is a metal. The density of states at the Fermi level, averaged over about 0.1 eV, is 0.54 per eV per atom. Its spin polarisation is 9%, in favour of the majority spin."]}, "run_times": {"this_calculation": ["VASP, LAK single point, 8 runs (8 atoms, spin-polarised, light settings): from 3.3 min (36 k-points) to 14 min (160 k-points) on 4 vCPUs (Intel Xeon), summing to 71 min.", "VASP, LAK single point, 13 runs (spin-polarised): from 2.9 min (8 atoms, 120 k-points, light settings) to 52 min (32 atoms, 40 k-points, light settings) on 16 vCPUs, summing to 4.4 h.", "The learned potential PET-OMat, finite-difference Hessian to precondition DFT's relaxation, 5 runs: from 8 s (8 atoms) to 10 s (16 atoms) on 4 vCPUs, summing to 47 s.", "VASP, LAK relaxation, 3 runs (8 atoms, spin-polarised): from 20 min (240 k-points, 4 steps) to 36 min (288 k-points, 4 steps) on 16 vCPUs (AMD EPYC), summing to 82 min.", "VASP, LAK relaxation, 2 runs (16 atoms, spin-polarised): 53 min (64 k-points, 4 steps) and 83 min (144 k-points, 3 steps) on 32 vCPUs (AMD EPYC).", "VASP, LAK single point with band energies (8 atoms, 288 k-points, bands at 138 k-points, spin-polarised): 33 min on 16 vCPUs (Intel Xeon).", "Together these used 178 vCPU-hours."]}}